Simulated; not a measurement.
{"formula": "Ni2CrS4", "space_group": "Imma", "property": "band gap", "method": {"name": "HSE06, without phonons or spin–orbit coupling", "program": "dft", "known_error": "In our tests HSE06 left no gap in two magnets that are measured to have one of about 1 eV or more."}, "notes": ["The calculation keeps the crystal's symmetry, so it could miss a gap that needs orbitals or charges to order, or atoms to pair.", "The remaining notes are on the crystal's structure and ground state.", "Without a U, r²SCAN can turn an insulating sulfide or selenide with moments into a metal, as r²SCAN did GaV₄S₈ in our tests, though most such metals had no gap in HSE06 either.", "r²SCAN can give a metal moments that are too large, or that the real one lacks, and can choose the wrong order."], "caution": "Some of these results are doubtful; see the notes after them.", "structure": {"cell": {"a": 6.744, "b": 6.859, "c": 9.64}, "sites": [["Ni", "4a", 0, 0, 0], ["Ni", "4e", 0, 0.25, 0.6256], ["Cr", "4c", 0.25, 0.25, 0.25], ["S", "8h", 0, 0.0099, 0.2403], ["S", "8i", 0.2353, 0.25, 0.0046]], "relaxed_in": "r²SCAN", "starting_structure": "a calculated one from the Alexandria database"}, "values": {"band_gap_eV": 0.0}, "ground_state": {"method": "r²SCAN", "program": "dft", "energy_above_hull_meV_per_atom": 20, "band_gap_eV": 0.0, "magnetic_order": "ferrimagnetic"}, "notes_on_the_results": {"notes": ["It isn't counted as a half-metal in HSE06: the minority spin has a gap of 1.68 eV, but the Fermi level lies at or beyond its lower edge.", "HSE06's state is the lower of two that were found with the d or f orbitals filled differently, by 9 meV per atom."]}, "run_times": {"this_property": ["HSE06 single point with band energies, 2 runs (14 atoms, 4×4×4 k-mesh, bands at 8 k-points, spin-polarised): 5.5 to 6.6 min each on 16 vCPUs (AMD EPYC).", "PBEsol+U single point, 7 runs (14 atoms, 16 k-points, spin-polarised): 5 to 38 s each on 4 vCPUs, summing to 1.8 min.", "PBEsol+U search for the lowest filling of the orbitals (14 atoms, 16 k-points, spin-polarised, light settings): 54 s on 4 vCPUs (Intel Xeon).", "PBEsol+U single point (14 atoms, 16 k-points, spin-polarised): 27 s on 4 vCPUs (Intel Xeon).", "Together these used 3.4 vCPU-hours."]}}